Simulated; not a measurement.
{"material": "rutile TiO₂ with 2 Y for Ti and 2 F for O in 8 formula units, in the lowest arrangement found, stress-free", "wanted": "its permittivity, soft modes and gap, as a capacitor's dielectric", "series": ["rutile TiO₂ with 2 M for Ti and 2 F for O in 8 formula units, in the lowest arrangement found, stress-free: M changes", "rutile TiO₂ with 2 Y for Ti in 8 formula units, made neutral, in the lowest arrangement found, stress-free: what makes it neutral changes", "rutile TiO₂ with n times 1 Y for Ti and 1 F for O, in the lowest arrangement found, stress-free: the share changes"], "method": "Plane-wave PAW DFT in VASP 6.6.1 (a patched build, r10 and r13), at 0 K and without spin, in a neutral periodic cell, Ti₆Y₂O₁₄F₂. It has a cutoff of 600 eV, mostly the GW potentials, a correction for Pulay stress, and 16 k-points, moved a quarter of a step off Γ. The learned potential PET-MAD relaxed all 96 distinct arrangements of the added and missing atoms. It then searched for distortions from 222 shaken starts, and PBEsol relaxed its lowest 7 minima and went on from the lowest. The arrangements had two searches, of which the second and longer favoured symmetric ones, and replaced the first only if PBEsol put it 3 meV per formula unit lower. As the cell repeats, its added Y atoms form endless sheets of sites under 4.7 Å apart, with the arrangement that is lowest in r²SCAN+rVV10 and the LDA. Each functional relaxed the atoms and the lattice itself, and went on downhill wherever a vibration at Γ was unstable, alone or with a strain, whose stiffness was taken from the learned potential. So only distortions with this cell's period were tried. PBEsol had put 2 other forms of the rutile cell, with up to 5.0% less volume, within 18 meV per formula unit of its own, so r²SCAN+rVV10 and the LDA then relaxed them too. Since the functionals then had different forms of the rutile cell, PBEsol relaxed another functional's form too. That gave no minimum of this phase over 0.5 meV per formula unit below the one that each functional already had, which may be such a form itself. Each functional's values are for the lowest minimum of this phase that it reached, to within 0.5 meV per formula unit, and any force constants that it takes from PBEsol are for PBEsol's own relaxation of that form or of its start. Force constants are by central differences: along all 69 directions in PBEsol, and along the soft and polar ones (12 in r²SCAN+rVV10 and 12 in the LDA) in the others, with PBEsol's between the rest. Optical permittivities and Born charges are by perturbation theory, which VASP doesn't have for meta-GGAs. So each permittivity that is labelled r²SCAN+rVV10 has that functional's structure and forces, but PBEsol's optical part and Born charges on that structure. For fields of 1 MV/cm, the atoms are relaxed at fixed strain under the field's forces on their zero-field Born charges, with the symmetry that the field leaves. Gaps are on a finer mesh through Γ. A hybrid's is for the r²SCAN+rVV10 structure, as PBEsol's gap there plus the hybrid's change from it on a coarse mesh. The dielectric-dependent hybrid is PBE0 with its share of exact exchange set to 1 over PBEsol's mean optical permittivity there.", "definitions": "Permittivities are relative and at fixed strain, for one domain with classical ions at 0 K, and have no part from moving walls, hopping defects or carriers. a, b and c are the conventional axes of the ideal rutile structure, as this cell deforms them. Where it shears them, values along a, b and c are along the three perpendicular directions that lie nearest to them. A mean is a third of the trace. A numerical range is for every force constant being 0.1 eV/Å² stiffer or softer, and a permittivity is given as over a value where a direction that carries a dipole is too flat to resolve. The permittivity between two fields is the change in electric displacement over the change in field, each applied to the relaxed cell. An axis's soft mode is the lowest transverse vibration that gives at least a tenth of the ions' permittivity along it, or else the one that gives most. Where several give about a tenth, a slight change in the forces can change which that is. A negative frequency is an imaginary one. A polar distortion is one that allows a polarisation which the ions on their ideal sites wouldn't, and may be only a dopant's off-centring. Shifts are from the nearest ideal sites, less the anions' mean shift. Their polarisation has no part from the electrons, and includes that of the atoms that move around a dopant or vacancy, which isn't ferroelectricity. Space groups hold within 0.012 Å, and coordinations are Hoppe's effective ones. A cell's framework is the bonds of the cations on Ti's sites, up to 1.3 times each one's mean length. The cell counts as its phase while it keeps most of the ideal framework's bonds, gains few others, and keeps roughly its shape, so it may be tilted, distorted, or rebuilt around a dopant.", "known_errors": ["Against measurements, where the first method is judged by marks that were set beforehand. In these checks alone, a cell with any polar distortion counts as having a 1/ε of 0, since none of the measured crystals is ferroelectric.", "1/ε of rutile, anatase, SnO₂ and GeO₂ at room temperature, in r²SCAN+rVV10, PBEsol and the LDA: 7 values are off by a mean 27%, 31% and 21%, or with signs −23%, −31% and −19% (mark 20%). That misses.", "1/ε of rutile, titanates and BaZrO₃ under 50 K, in r²SCAN+rVV10, PBEsol and the LDA: 6 values are off by a mean 32%, 49% and 31%, or with signs −27%, −49% and −2.7% (mark 20%). That misses.", "1/ε between undoped oxides or their axes, in r²SCAN+rVV10, PBEsol and the LDA: 20 changes are off by 23%, 24% and 26% of their mean size (mark 50%); the sign is right in 20, 20 and 20 of 20 (mark 80%). That passes. Scored again afterwards, with each polar cell's own permittivity: 20 changes are off by 24%, 26% and 26% of their mean size; the sign is right in 20, 19 and 20 of 20.", "1/ε with doping or alloying, in rutile, perovskites and MgO, where Al in rutile has only a sign, in r²SCAN+rVV10, PBEsol and the LDA: 7 changes are off by 132%, 122% and 136% of their mean size (mark 50%); the sign is right in 8, 5 and 7 of 10 (mark 80%). That misses. Scored again afterwards, with each polar cell's own permittivity: 7 changes are off by 62%, 72% and 63% of their mean size; the sign is right in 8, 6 and 7 of 10.", "SrTiO₃'s permittivity between ±1 MV/cm at room temperature, from a fit that is probably extrapolated, and which of two directions in rutile a field lowers more, in r²SCAN+rVV10, PBEsol and the LDA: 1 value is off by 39%, 54% and 17%, or with signs 39%, 54% and 17% (mark 30%); the sign is right in 1, 1 and 1 of 1 (mark 100%). That misses.", "Undoped oxides' soft modes at room temperature, in r²SCAN+rVV10, PBEsol and the LDA: 11 values are off by a mean 17%, 27% and 15%, or with signs −14%, −27% and −9% (mark 15%). That misses.", "Undoped oxides' lattice constants at room temperature, in r²SCAN+rVV10, PBEsol and the LDA: 12 values are off by a mean 0.2%, 0.3% and 1.2%, or with signs −0.2%, −0.3% and −1.2% (mark 0.5%). That passes.", "Undoped oxides' optical permittivity, which for the first method is PBEsol's on its structure, in r²SCAN+rVV10, PBEsol and the LDA: 7 values are off by a mean 15%, 16% and 15%, or with signs 15%, 16% and 15% (mark 10%). That misses.", "Undoped oxides' gaps, mostly optical ones, in HSE06, the dielectric-dependent hybrid, r²SCAN+rVV10, PBEsol and the LDA: 18 values are off by a mean 8%, 6%, 29%, 42% and 40%, or with signs −2.6%, 3.0%, −29%, −42% and −40% (mark 10%); 11 changes are off by 38%, 20%, 38%, 48% and 43% of their mean size (mark 50%); the sign is right in 10, 11, 10, 9 and 10 of 11 (mark 80%). That passes.", "Undoped rutile TiO₂ is much too soft here. Its permittivity in r²SCAN+rVV10 is about 270 along a and 440 along c, against a measured 90 and 167 at room temperature, and 115 and 251 at 4 K (Samara and Peercy). So it probably turns polar too readily with strain or dopants. In PBEsol even the stress-free crystal distorts, by its vibration at (½, ½, ¼), which the real one doesn't.", "A ferroelectric cell's permittivity is that of one frozen domain. So a dopant or strain that makes it more polar can lower it here, and yet raise it at room temperature, by bringing the Curie point nearer. No such permittivity has a check against measurements.", "A finer k-mesh moved a soft mode's force constant by up to 0.1 eV/Å² in rutile, anatase and SrTiO₃, which is about 3% of a permittivity of 100, and 30% of one of 1,000. Equivalent axes can differ by as much. Four cases were repeated whole on finer meshes, which moved their gaps by under 1%.", "In the first 63 repeats in Quantum ESPRESSO, with other potentials, PBEsol's 1/ε differed by a median 3%. Soft crystals differed more: KTaO₃'s permittivity was about 330 here and 2,500 there, and BaO's 109 and 75.", "A doped cell is one arrangement, and not an average over them. So the arrangement, and the cell's shape, can decide the sign of a change, and of a trend with the share.", "The learned potential slightly favours polar forms. Of the first 135 cells that were searched again from another seed, two ended lower, by 1 and 4 meV per formula unit. "], "doubts": ["Some of these results are doubtful; see the notes after them."], "static_permittivity_along_a_b_c": {"r²SCAN+rVV10": [44.3, 44.3, 51.2], "PBEsol": [25.4, 26.3, 42.5], "LDA": [39.9, 39.9, 45.7]}, "mean_static_permittivity": {"r²SCAN+rVV10": 46.6, "PBEsol": 31.4, "LDA": 41.8}, "principal_static_permittivities": {"r²SCAN+rVV10": [19.1, 51.2, 69.5], "PBEsol": [11.9, 39.7, 42.5], "LDA": [19.3, 45.7, 60.4]}, "optical_permittivity_along_a_b_c": {"PBEsol on the r²SCAN+rVV10 structure": [5.63, 5.63, 5.98], "PBEsol": [4.77, 4.96, 5.58], "LDA": [5.68, 5.68, 6.04]}, "along each form's most polarisable axis (c in r²SCAN+rVV10 and the LDA, by r²SCAN+rVV10's values; c in PBEsol)": {"static_permittivity's_numerical_range": {"r²SCAN+rVV10": [50.0, 52.6], "PBEsol": [41.6, 43.3], "LDA": [44.9, 46.6]}, "permittivity_between_fields_of_±1_MV_per_cm": {"r²SCAN+rVV10": 51.2, "PBEsol": 42.3, "LDA": 45.7}, "polarisation_gained_in_each_field_uC_per_cm2": {"r²SCAN+rVV10": [4.44, 4.44], "PBEsol": [3.67, 3.63], "LDA": [3.95, 3.95]}, "energy_stored_in_each_field_J_per_cm3": {"r²SCAN+rVV10": [2.22, 2.22], "PBEsol": [1.83, 1.8], "LDA": [1.97, 1.97]}}, "soft_mode_along_a_b_c_per_cm": {"r²SCAN+rVV10": [211, 211, 137], "PBEsol": [205, 205, 144], "LDA": [225, 225, 145]}, "its_share_of_the_ions'_permittivity": {"r²SCAN+rVV10": [0.65, 0.65, 0.43], "PBEsol": [0.13, 0.1, 0.29], "LDA": [0.57, 0.57, 0.36]}, "the_cell's_lowest_and_highest_optical_vibration_per_cm": {"PBEsol": [110, 813]}, "gap_eV": {"r²SCAN+rVV10": 2.66, "PBEsol": 2.77, "LDA": 2.28, "HSE06": 3.93, "dielectric-dependent hybrid": 3.94}, "dielectric-dependent_hybrid's_share_of_exact_exchange": 0.174, "space_group": {"r²SCAN+rVV10": "Amm2, whose arrangement is itself polar", "PBEsol": "P1, whose arrangement is itself polar", "LDA": "Amm2, whose arrangement is itself polar"}, "a_b_c_A": {"r²SCAN+rVV10": [4.739, 4.739, 3.119], "PBEsol": [5.043, 5.02, 2.961], "LDA": [4.699, 4.699, 3.083]}, "angles_deg": {"r²SCAN+rVV10": [90.0, 90.0, 95.0], "PBEsol": [90.9, 89.7, 101.6], "LDA": [90.0, 90.0, 94.8]}, "volume_per_formula_unit_A3": {"r²SCAN+rVV10": 34.89, "PBEsol": 36.71, "LDA": 33.92}, "mean_polar_shift_of_Ti_along_a_b_c_A": {"r²SCAN+rVV10": [-0.054, 0.054, 0.0], "PBEsol": [0.008, 0.033, -0.011], "LDA": [-0.054, 0.054, 0.0]}, "polarisation_of_the_ions'_shifts_by_formal_charges_uC_per_cm2": {"r²SCAN+rVV10": 6.1, "PBEsol": 6.5, "LDA": 6.2}, "what_explains_them_in_r²SCAN+rVV10": {"by_element": {"Ti": {"mean_bond_A": 1.93, "shortest_bond_A": 1.809, "coordination": 5.4, "largest_shift_A": 0.35, "mean_PBEsol_born_charge_along_a_b_c_e": [5.69, 5.69, 6.3]}, "Y": {"mean_bond_A": 2.224, "shortest_bond_A": 2.207, "coordination": 5.9, "largest_shift_A": 0.11, "mean_PBEsol_born_charge_along_a_b_c_e": [4.19, 4.19, 4.53]}, "F": {"largest_shift_A": 0.05, "mean_PBEsol_born_charge_along_a_b_c_e": [-1.38, -1.38, -2.02]}, "O": {"largest_shift_A": 0.22, "mean_PBEsol_born_charge_along_a_b_c_e": [-2.84, -2.84, -3.06]}}, "framework's_bonds": {"ideal": 48, "lost": 2, "new": 0}, "valence_edge": {"over_the_mean_potential_at_the_oxygen_cores_eV": 122.47, "elements'_shares": {"O": 0.98}}, "conduction_edge": {"over_the_mean_potential_at_the_oxygen_cores_eV": 125.14, "elements'_shares": {"Ti": 0.9, "O": 0.07}}}, "changes": {"from": "rutile TiO₂, stress-free", "1000 over the mean static permittivity": {"r²SCAN+rVV10": 18.4, "PBEsol": 29.8, "LDA": 19.8, "methods_agree_on_the_sign": "yes"}, "the permittivity between fields of ±1 MV/cm along the most polarisable axis": {"r²SCAN+rVV10": -252.8, "PBEsol": -372.7, "LDA": -226.3, "methods_agree_on_the_sign": "yes"}, "the gap, in eV": {"r²SCAN+rVV10": 0.45, "PBEsol": 0.9, "LDA": 0.44, "HSE06": 0.53, "dielectric-dependent hybrid": 0.94, "methods_agree_on_the_sign": "yes"}}, "r²SCAN+rVV10_structure": {"cell_A": [[4.527, 4.527, 0.0], [4.941, -4.942, 0.0], [-4.734, 0.207, -6.238]], "fractional_positions": {"Ti": "0.3750 0.8259 0.7500; 0.8750 0.3259 0.7500; 0.2444 0.2546 0.4889; 0.0056 0.0157 0.0111; 0.7444 0.7546 0.4889; 0.5056 0.5157 0.0111", "Y": "0.1250 0.6425 0.2500; 0.6250 0.1425 0.2500", "F": "0.3750 0.1889 0.7500; 0.8750 0.6889 0.7500", "O": "0.3750 0.5670 0.7500; 0.0584 0.7627 0.5317; 0.4732 0.7627 0.5317; 0.1250 0.3080 0.2500; 0.1250 0.9596 0.2500; 0.1916 0.4811 0.9683; 0.8750 0.0670 0.7500; 0.5584 0.2627 0.5317; 0.9732 0.2627 0.5317; 0.6250 0.4596 0.2500; 0.2768 0.9811 0.9683; 0.6916 0.9811 0.9683; 0.6250 0.8080 0.2500; 0.7768 0.4811 0.9683"}}, "notes_on_the_results": {"doubts": ["The rutile cell ends in another form in PBEsol than in r²SCAN+rVV10 and the LDA, so their values are for different structures, in which some distances differ by about 1.8 Å or more, even at one volume.", "The rutile cell is partly rebuilt, since in PBEsol its framework has 2 bonds that the ideal phase lacks.", "The functionals end in different space groups, which adds to their differences."]}, "run_times": ["a search with the learned potential PET-MAD, 3 runs (24 atoms): 170 to 290 s each on 16 vCPUs (AMD EPYC).", "a search with the learned potential PET-MAD, 3 runs (24 atoms): 143 to 470 s each on 32 vCPUs (AMD EPYC, Intel Xeon).", "PBEsol relaxation in VASP, 19 runs (24 atoms): 78 to 626 s each on 16 vCPUs (AMD EPYC, Intel Xeon).", "PBEsol forces on displaced atoms in VASP, 18 runs (24 atoms): 641 to 1,446 s each on 16 vCPUs (AMD EPYC, Intel Xeon).", "r²SCAN+rVV10 relaxation in VASP, 8 runs (24 atoms): 399 to 1,365 s each on 16 vCPUs (AMD EPYC, Intel Xeon).", "PBEsol permittivity and Born charges by perturbation theory in VASP, 4 runs (24 atoms): 801 to 1,511 s each on 16 vCPUs (AMD EPYC).", "r²SCAN+rVV10 forces on displaced atoms in VASP, 27 runs (24 atoms): 489 to 1,336 s each on 16 vCPUs (AMD EPYC, Intel Xeon).", "LDA relaxation in VASP, 7 runs (24 atoms): 106 to 1,233 s each on 16 vCPUs (AMD EPYC, Intel Xeon).", "LDA forces on displaced atoms in VASP, 13 runs (24 atoms): 87 to 1,260 s each on 16 vCPUs (AMD EPYC, Intel Xeon).", "r²SCAN+rVV10 relaxation under constant forces in VASP (24 atoms): 1,252 s on 16 vCPUs (Intel Xeon).", "r²SCAN+rVV10 levels on a fine mesh in VASP (24 atoms): 583 s on 16 vCPUs (AMD EPYC).", "PBEsol relaxation under constant forces in VASP, 2 runs (24 atoms): 328 to 423 s each on 16 vCPUs (AMD EPYC).", "PBEsol levels on a fine mesh in VASP, 5 runs (24 atoms): 225 to 353 s each on 16 vCPUs (AMD EPYC, Intel Xeon).", "LDA permittivity and Born charges by perturbation theory in VASP (24 atoms): 1,196 s on 16 vCPUs (AMD EPYC).", "LDA relaxation under constant forces in VASP (24 atoms): 311 s on 16 vCPUs (AMD EPYC).", "LDA levels on a fine mesh in VASP (24 atoms): 373 s on 16 vCPUs (AMD EPYC).", "HSE06 single point in VASP, 4 runs (24 atoms): 568 to 840 s each on 32 vCPUs (AMD EPYC, Intel Xeon).", "dielectric-dependent hybrid single point in VASP (24 atoms): 442 s on 32 vCPUs (Intel Xeon)."]}